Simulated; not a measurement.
{"formula": "GaSn", "space_group": "Cmcm", "property": "orbital make-up of the electronic states", "method": {"name": "r²SCAN, with Löwdin's projections of the states", "program": "our DFT code", "known_error": "In our tests on 61 crystals, our DFT code and VASP agreed within 0.05 eV on a centre and 1 point on a share nine times in ten, but another choice of orbitals often changes a share by 10 to 60% of itself, and typically moves a centre by 0.1 eV, or by 0.3 for an early metal's d and 0.7 for a metal's p."}, "notes": ["Our DFT code projects the states on free atoms' orbitals, made orthogonal by Löwdin's method, and our own script averages over energy, so counts and shares are approximate.", "A shell's centre is the mean energy of the middle 80% of its filled states, over all its element's atoms, and its marks are the means around their 10% and 90% points. Its count includes its share of the bonds, so a formally empty shell has one too.", "Energies are from the Fermi level, and states are counted down to −17 eV. A shell may have gaps between its marks, so its centre is a mean and needn't be a level. Weight in a distant band can pull a mark far out, and the centre too.", "Densities of states are of both spins, and are converged to about 5%, except beside narrow peaks and in dips. Those at the Fermi level are averaged over about 0.1 eV, so beside a steep edge they take in its tail.", "The rest of the states lies in shells that aren't named, such as most elements' outer s, or in no orbital, as between the atoms.", "These states are calculated without spin–orbit coupling, which would split Sn 5p.", "The remaining notes are on the crystal's structure and ground state.", "r²SCAN puts grey tin, the reference for Sn, about 0.1 eV per atom too far below white tin, the metal (against the real difference in Mehl et al., arXiv:2010.07168). So a metal's formation energy can be about 0.1 eV too high for each Sn atom, as our fit to measured intermetallics also finds, with a wide scatter. That changes its energy above the hull only where elemental Sn is a competing phase."], "structure": {"cell": {"a": 3.013, "b": 17.901, "c": 3.442}, "sites": [["Ga", "4c", 0, 0.2063, 0.25], ["Sn", "4c", 0, 0.9261, 0.25]], "relaxed_in": "r²SCAN", "starting_structure": "a calculated one from the Alexandria database"}, "values": {"filled_shells": {"Ga 4s": {"electrons_per_atom": 1.2, "centre_eV": -5.61, "lower_mark_eV": -9.9, "upper_mark_eV": -1.3}, "Ga 4p": {"electrons_per_atom": 1.8, "centre_eV": -4.2, "lower_mark_eV": -9.2, "upper_mark_eV": -0.7}, "Sn 5s": {"electrons_per_atom": 1.5, "centre_eV": -6.9, "lower_mark_eV": -10.1, "upper_mark_eV": -2.3}, "Sn 5p": {"electrons_per_atom": 2.4, "centre_eV": -3.21, "lower_mark_eV": -8.2, "upper_mark_eV": -0.6}}, "states_at_the_fermi_level_per_eV_per_atom": 0.44, "mean_states_per_eV_per_atom_in_ranges_from_the_fermi_level": {"−1.5 to 0 eV": 0.43, "−0.3 to 0 eV": 0.44, "0 to 0.3 eV": 0.45, "0 to 1.5 eV": 0.44}, "shares_at_the_fermi_level_percent": {"Sn 5p": 44, "Ga 4p": 32, "Ga 4s": 12, "Sn 5s": 9, "the rest": 3}, "states_at_the_fermi_level_per_eV_per_atom_of_its_element": {"Ga 4s": 0.11, "Ga 4p": 0.29, "Sn 5s": 0.08, "Sn 5p": 0.39}}, "ground_state": {"method": "r²SCAN", "program": "our DFT code", "energy_above_hull_meV_per_atom": 142, "magnetic_order": "none"}, "notes_on_the_results": {"notes": ["Within 1.5 eV of the Fermi level the density of states, per eV and atom and averaged over about 0.1 eV, is highest (0.47) at the lower end of that range. Within 1.5 eV of the Fermi level it is lowest (0.40) at −0.55 eV.", "The remaining notes are on the crystal's structure and ground state.", "The crystal's relaxation began in space group P2_1/m with 4 atoms in the primitive cell, and ended within 0.03 Å of the higher symmetry of space group Cmcm."]}, "run_times": {"this_property": ["Our DFT code, r²SCAN single point with density of states (4 atoms, 480 k-points, 3,344-point k-mesh for the density of states): 17 s on 16 vCPUs (Intel Xeon)."]}}